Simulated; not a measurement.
{"fragment": "Ti(NH2)(HI)", "formula": "TiH3NI", "face": "TiN(100)", "about": "Part of a network of reactions for the thermal atomic layer deposition of TiN on itself. The slab was cut from the crystal at rev-vdW-DF2's lattice (a = 4.230 Å), and is 6.4 Å thick, with its lowest 50% of atoms held and N and Ti outermost. In rev-vdW-DF2 it had the lowest surface energy of 6 endings with the film's own formula, of 6 low-index faces that aren't polar, each in its smallest cell. In rev-vdW-DF2's tests of this slab with Cl, CO and an adatom, a finer k-mesh than the energies' moved an energy of adsorption by up to 0.03 eV (1.4%), a wider cell (where the site was the same) by 0.010 eV (0.5%), and more held layers by 0.12 eV (6.2%), where the percentages are of those energies' mean size. Its low work function can bring the program's warning of density in the vacuum, but 7.5 Å more vacuum moved the energies of NH₃, NH₂ and Br by under 0.001 eV (0.1% of their binding). Vibrations are taken on a rigid slab, so by the reduced mass the stretch of a bond to one of its N, other than H's, can be a quarter or more too low.", "method": "Plane-wave PAW DFT. rev-vdW-DF2 made the structures and vibrations, from starts that learned potentials proposed, and r²SCAN+rVV10, optB88-vdW and RPBE are single points on those structures. optB88-vdW is close kin to rev-vdW-DF2, so their agreement shows little, and RPBE has no dispersion, so it binds large fragments too weakly. A star marks what is adsorbed. Each fragment is alone in its cell on a clean face, where a film that grows is crowded and rough. Energies are electronic, with no zero-point energy unless they say so. The slab is Ti48N48, with its lowest 48 atoms held, in a cell of 1.07 nm² by 25 Å, with a dipole correction. Its k-mesh is 2×2 shifted for structures and 3×3 for energies, which are extrapolated from a Gaussian smearing of 0.2 eV. Each energy had a search for lower electronic states. rev-vdW-DF2's also tested for a magnet, and the other methods have spin only where it found one. Free molecules and solids were relaxed in rev-vdW-DF2 too, in cells and meshes of their own, and each method has one cutoff for them and the slab. Atoms count as bonded within 1.22 times the sum of their covalent radii plus 0.1 Å, and hollows of different stacking aren't told apart. Wavenumbers are with the slab held still, so by the reduced mass the stretch of a bond to one of its atoms is too low, by up to about half where that atom is much the lighter.", "search": "The learned potential PET-MAD relaxed 112 starts, which were made by docking it at random sites. It then tried 64 changes to the lowest. Another learned potential relaxed 144 more starts. DFT relaxed 4 of the proposed structures.", "known_errors": ["Against 9 binding energies of H, O and small molecules on Ru, Rh and Ir, derived from measurements, the mean absolute error was 0.33 eV (29% of the mean size) in rev-vdW-DF2, 0.49 (43%) in r²SCAN+rVV10, 0.33 (29%) in optB88-vdW and 0.29 (25%) in RPBE. In rev-vdW-DF2, all of them were too strong. RPBE's error is mostly that of NH₃ and two alkanes, which it binds too weakly or not at all. In rev-vdW-DF2, 7 differences between them of over 0.2 eV (0.61 on average) were 25% off, and 100% had the right sign. So rev-vdW-DF2 missed our pass mark (0.2 eV and 25%, with differences under 50% off and 85% right in sign). Trends between faces are barely tested. No measured case had a halogen, a precursor or a large ligand, or was on Mo or a compound.", "In all 26 whole reactions that were checked against tabulated enthalpies (of metal halides, carbonyls and RuO₄), all four methods put the way from the gaseous precursor to the film too far uphill, by a mean 1.6 to 1.9 eV a molecule (47% to 57% of the mean size). Their spread doesn't show this error, and how it's shared among the steps is unknown.", "A random 75 early fragments were searched again, about three times as hard and from another seed. In rev-vdW-DF2 that found a state over 0.1 eV lower (3% of a mean formation energy) in 6 of them, by at most 0.8 eV. The larger ones among them had had about 50 to 65 starts on PET-MAD, where later ones have 112."], "first_starts_that_became_something_else_on_PET-MAD": {"Ti(NH2)I* + H*": 83, "TiH(NH2)I*": 1}, "formation_energy_eV": {"reaction": "Ti(solid) + HI(g) + NH3(g) → Ti(NH2)(HI)* + 0.5 H2(g)", "rev-vdW-DF2": -0.6, "r²SCAN+rVV10": -0.77, "optB88-vdW": -0.8, "RPBE": 0.44, "range": "1.24 eV, 190% of their mean size (0.20 eV without RPBE)", "signs": "differ, but only by RPBE's"}, "in_rev-vdW-DF2": {"bonded": "Ti to 1 N and 4 Ti; I to 1 Ti; N to 1 Ti", "bonds_to_the_slab_Å": {"Ti1–N(s)": [1.9], "Ti1–Ti(s)": [2.84, 2.93, 2.96, 3.08], "I2–Ti(s)": [3.31], "N4–Ti(s)": [2.22]}, "own_bonds_Å": {"Ti1–I2": 2.7, "I2–H3": 1.85, "Ti1–N4": 2.02, "N4–H5": 1.03, "N4–H6": 1.02}, "bader_charge_e": 0.06, "bader_charges_e": {"Ti1": 1.13, "I2": -0.28, "H3": -0.18, "N4": -1.29, "H5": 0.34, "H6": 0.35}, "work_function_eV": {"clean": 3.17, "with_it": 3.61}, "d_band_centre_of_the_bonded_atoms_when_clean_eV": 0.79, "largest_move_of_a_slab_atom_Å": 0.15, "wavenumbers_cm-1": "20 41 76 85 128 201 225 294 332 377 433 526 566 588 1078 1447 3337 3439", "poses_and_their_eV_above_it_on_the_structures_mesh": [["Ti to 1 N and 4 Ti; I to 1 Ti; N to 1 Ti", 0.0], ["Ti to 1 N and 4 Ti; N to 1 Ti", 0.11]], "structure_Å": "Ti1 0.00 0.00 1.89; I2 0.52 -2.30 3.21; H3 0.07 -2.21 5.01; N4 -0.20 1.99 2.19; H5 -1.08 2.28 2.63; H6 0.56 2.56 2.57; Ti(s) 2.31 0.47 -0.09; Ti(s) -2.01 -0.39 -0.08; Ti(s) 0.61 -2.11 -0.10; Ti(s) -0.27 2.20 -0.03; N(s) 0.15 0.02 0.00"}, "doubts": ["Some of these results are doubtful; see the notes after them."], "notes_on_the_results": {"doubts": ["In DFT 1 of its 4 starts didn't stay whole, and the lowest of those became Ti(NH2)I* + H*, so this minimum may be a high and short-lived one, whose energy is no guide to how strongly the face binds it."]}, "run_times": ["a search for a fragment's poses with the learned potential PET-MAD (102 atoms): 417 s on 16 vCPUs (Intel Xeon).", "relaxations with a learned potential, and not DFT (102 atoms): 29 s on one shared H100.", "rev-vdW-DF2 relaxation of a slab, 5 runs (96 to 102 atoms): 72 to 493 s each on 16 vCPUs (AMD EPYC, Intel Xeon).", "rev-vdW-DF2 single point on a slab, with a search for lower electronic states, 3 runs (96 to 102 atoms): 53 to 527 s each on 16 vCPUs (AMD EPYC, Intel Xeon).", "r²SCAN+rVV10 single point on a slab, with a search for lower electronic states, 2 runs (96 to 102 atoms): 141 to 262 s each on 16 vCPUs (AMD EPYC).", "optB88-vdW single point on a slab, with a search for lower electronic states, 2 runs (96 to 102 atoms): 53 to 112 s each on 16 vCPUs (AMD EPYC, Intel Xeon).", "RPBE single point on a slab, with a search for lower electronic states, 2 runs (96 to 102 atoms): 62 to 125 s each on 16 vCPUs (Intel Xeon).", "rev-vdW-DF2 force constants of an adsorbate by finite differences in the DFT code (102 atoms): 519 s on 16 vCPUs (AMD EPYC)."]}